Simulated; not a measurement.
{"formula": "Pd2Ge", "space_group": "I4/mmm", "property": "band gap", "method": {"name": "HSE06, without phonons or spin–orbit coupling", "program": "dft", "known_error": "In our tests HSE06 closed several narrow gaps, of up to 0.3 eV, and an optical one of 0.75 eV. A zero can also be false where the real crystal has a lower symmetry."}, "values": {"band_gap_eV": 0.0}, "structure": {"cell": {"a": 3.997, "c": 6.173}, "sites": [["Pd", "4d", 0, 0.5, 0.25], ["Ge", "2a", 0, 0, 0]], "relaxed_in": "r²SCAN", "starting_structure": "a calculated one from the Alexandria database"}, "ground_state": {"method": "r²SCAN", "program": "dft", "energy_above_hull_meV_per_atom": 79, "band_gap_eV": 0.0, "magnetic_order": "none"}, "notes_on_the_results": {"notes": ["The remaining notes are on the crystal's structure and ground state.", "The crystal lies 79 meV per atom above another structure of this formula, one from the Materials Project in space group P-62m."]}, "run_times": {"this_property": ["HSE06 single point with band energies (3 atoms, 7×7×7 k-mesh, bands at 7 k-points): 10 s on 16 vCPUs (AMD EPYC)."]}}